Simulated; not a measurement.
{"formula": "AmTaF7", "space_group": "P2_1/m", "property": "refractive index and optical absorption", "method": {"name": "r²SCAN by independent particles, moved to HSE06's gap, without excitons, local fields, phonons or spin–orbit coupling", "program": "dft", "known_error": "In our test on PbTe, whose gap spin–orbit coupling nearly closes, this method falsely made it a solar cell of 28% efficiency."}, "notes": ["Spin–orbit coupling, which is left out, splits a partly filled f shell, and may change the gap and this spectrum markedly.", "The onsets share the error of HSE06's gap. We have no test on such magnets, and in our tests on four magnetic dioxides of actinides HSE06 missed the measured gap by 0.3 eV on average.", "Coordinates of k are in the reciprocal axes of the conventional cell.", "The remaining notes are on the crystal's structure and ground state.", "Nearly all the compounds of Am from which the hull is built are copies of like elements' compounds, so a missing competing phase is likelier than usual.", "A partly filled 5f shell has several states in r²SCAN, and a calculation can end in one that is up to 0.1 eV per atom above the lowest, with another gap and another ranking of the magnetic orders. In our tests against measurement, r²SCAN bound trivalent americium too weakly, by about 0.8 eV for each Am atom, and tetravalent by 0.4. So it can make americium divalent where it really isn't.", "The ground state's moments on americium are the spins alone, without the orbital moments that spin–orbit coupling brings. In trivalent americium, the usual kind, the orbital moment cancels the spin, so americium may really have no moment.", "r²SCAN puts the filled 5f levels of americium too high and the empty ones too low, so the real gap may be much wider than r²SCAN's, as it was by 1.5 to 2 eV in our tests of three dioxides.", "The ground state's two gaps alone don't show whether spin–orbit coupling has inverted the bands.", "With spin–orbit coupling a gap in r²SCAN is usually too narrow, unless the bands are inverted, so it needn't be nearer the real one than the gap without.", "r²SCAN can choose the wrong magnetic order, or give one to a crystal that really has none."], "caution": "Some of these results are doubtful; see the notes after them.", "structure": {"cell": {"a": 4.884, "b": 7.237, "c": 6.714, "beta": 93.95}, "sites": [["Am", "2e", 0.0304, 0.25, 0.3149], ["Ta", "2e", 0.4651, 0.25, 0.7815], ["F", "2e", 0.165, 0.25, 0.9552], ["F", "2e", 0.5864, 0.25, 0.5033], ["F", "2e", 0.6472, 0.25, 0.053], ["F", "4f", 0.1921, 0.0754, 0.64], ["F", "4f", 0.3228, 0.5253, 0.2157]], "relaxed_in": "r²SCAN", "starting_structure": "a guess, made by putting other elements into another crystal's structure, with its cell estimated from like compounds, by learned potentials and a fit to DFT's volumes"}, "values": {"refractive_index_at_long_wavelengths": 2.33, "electronic_permittivity": 5.41, "refractive_index_at_589_nm": 0.72, "refractive_index_at_589_nm_by_polarisation": {"at 29° from c": 0.5, "along b": 0.76, "at 33° from a": 0.89}, "birefringence_at_long_wavelengths": 0.107, "birefringence_at_589_nm": 0.396, "abbe_number": null, "onset_of_direct_absorption_at_1_per_μm_eV": 1.24, "onset_above_band_gap_eV": 0.01, "onset_of_direct_absorption_at_10_per_μm_eV": 1.3, "direct_absorption_at_589_nm_per_μm": 0, "efficiency_of_an_ideal_solar_cell_0.5_μm_thick_by_direct_absorption_percent": 15.6}, "ground_state": {"method": "r²SCAN", "program": "dft", "energy_above_hull_meV_per_atom": 0, "magnetic_order": "ferromagnetic"}, "notes_on_the_results": {"notes": ["Spin–orbit coupling takes much of r²SCAN's gap, so this spectrum, which lacks it, may be far from the real one.", "Every transition is moved up by 0.86 eV, which makes the least direct gap 1.24 eV, as in HSE06. That is also its band gap, to within 0.02 eV.", "The transition across r²SCAN's least direct gap, at a point near k = (0.5, 0.4, −0.5), is weak: its Kane energy 2|p|²/m is 0.01 eV, as a mean over polarisations. That is summed over the 2 transitions within about 0.03 eV of the lowest. No transition at that point up to 3.0 eV higher has a mean Kane energy of 1 eV. But absorption is strong just above that gap, so the transition across the least direct gap doesn't describe the edge.", "The polarisations' onsets lie close together: their spread, from where one reaches 1 per μm to where all do, is 0.02 eV.", "Up to 8 eV, the mean ε₂, smoothed by 0.1 eV, has 5 peaks, of which the lowest in energy and the most prominent are 16 at 1.5 eV, 1.1 at 3.4 eV, 0.80 at 4.1 eV and 0.98 at 5.6 eV.", "Light of 589 nm lies above the direct gap, so the index there is the real part of a complex one, which we haven't tested and which can change fast with the wavelength. The mean index rises by 1.3575 from 656 to 486 nm, for an Abbe number of -0.2, which doesn't count, since the crystal absorbs at or near those wavelengths.", "The mean indices, the absorption, its onsets and the efficiency are from n and k averaged over the three principal polarisations, whose permittivities are the eigenvalues of the complex tensor. The electronic permittivity is the mean of those eigenvalues in the static limit, and so needn't be the mean index squared. At 589 nm the three polarisations have indices of 0.50, 0.76 and 0.89. Strong transitions at lower photon energies push at least one polarisation's ε₁ near or below zero there. Local fields and those transitions' lifetimes would move and weaken that resonance, so the values at this wavelength are only rough.", "Sunlight (AM1.5G) offers 38.4 mA/cm² above the band gap of 1.23 eV, of which a film 500 nm thick on a mirror, with no reflection at its front, absorbs 18.5. With only the radiative loss of a perfect absorber with that gap, a film's efficiency would be 15.6%. That is as uncertain as the absorption near the edge.", "At photon energies where a polarisation has a negative ε₁ and an ε₂ under 0.05, it reflects light and hardly absorbs it, so its k counts as zero in the absorption, the onsets and the efficiency. That holds for a uniform film, and for these smeared lines, which have no far tails. Lines with tails could absorb much of that light, and so could a film of very fine grains, unless all three ε₁ are negative. Counting that k would raise the efficiency from 15.6 to 21.9%.", "The shift exceeds the gap that it corrects, so the strength of the absorption near the edge is uncertain. Where that absorption is strong, the index is uncertain too, even at long wavelengths. In a magnet one shift for all transitions is crude, and those within an ion's own shell, which colour many such crystals, are missing. With Am, spin–orbit coupling could lower the edge by anything from almost nothing to about 1.2 eV, and no value from this spectrum is corrected for that. If p, d or f levels of Am form a band edge, spin–orbit coupling mixes them, which can brighten a weak or forbidden transition, though not one that parity forbids. r²SCAN misplaces the f levels of Am, so the transitions from or to them are unreliable."]}, "run_times": {"this_property": ["HSE06 single point with band energies (18 atoms, 36 k-points, bands at 10 k-points, spin-polarised): 2.9 min on 16 vCPUs (AMD EPYC).", "PBEsol+U single point (18 atoms, 12 k-points, spin-polarised): 12 s on 4 vCPUs (Intel Xeon).", "HSE06 single point (18 atoms, 36 k-points, spin-polarised): 54 s on 16 vCPUs (AMD EPYC).", "r²SCAN single point with independent-particle optics, 2 runs (18 atoms, 192 k-points, spin-polarised): 76 s (1 k-point for the optics, 55 empty bands) and 15 min (87 empty bands, k·p interpolation between the k-points) on 16 vCPUs (Intel Xeon).", "Together these used 5.3 vCPU-hours."]}}